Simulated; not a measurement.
{"defect": "a dangling bond on C, backed by three Si (a C adatom over a second-layer C)", "passivant": "B in place of the C", "place": "0.4 Å into the amorphous SiO₂ from interface 1, the Si face, (0001), of 4H-SiC under SiO₂", "stack": "SiO₂ on the polar faces of 4H-SiC", "series": ["one dangling bond's passivants (at H182, a dangling bond on C, backed by three Si (a C adatom over a second-layer C)) in a stack of SiO₂ on the polar faces of 4H-SiC, by the passivant", "B in place of the C on the dangling bonds in a stack of SiO₂ on the polar faces of 4H-SiC"], "model": "The clean cell has 282 atoms and is 11.1 × 11.1 Å in the plane. It repeats 15 Å of 4H-SiC and 11 Å of amorphous SiO₂, with no vacuum. In the plane the 4H-SiC has r²SCAN's lattice constant (a = 3.078 Å). The film is one small, fully bonded network of about 2.2 g/cm³, which stands in for the glass. Interface 1 has 11 Si–O bonds to the film, with one C adatom on three Si. Interface 2 has eight C–Si and three C–O bonds to the film. The cell is one of 48 networks that were annealed by switching bonds under a model of springs, with eight H atoms on chosen sorts of site. The learned potential PET-MAD relaxed the lowest, and r²SCAN chose among eight for a low energy, a clean gap, a small field in the channel and a usual density. The cell was aged until 47 anneals and pushes with PET-MAD proposed nothing that r²SCAN put 0.01 eV lower. r²SCAN then relaxed its atoms and its period. A real interface has many local structures, and this is only one.", "method": "Plane-wave PAW DFT in our DFT code, with waves that fade out about a cutoff of 510 eV and end at 561, the one k-point (¼, ¼, ¼) and 0.01 eV of Gaussian smearing. The meta-GGA r²SCAN and the screened hybrid HSE06 each relaxed all the atoms, at a fixed lattice. The learned potential PET-MAD, which knows no charge, relaxed 11 starts of the bare defect and 17 with the passivant, and proposed their forms. Rough neutral single points, and then the relaxed states' orbitals, suggested which charges could be stable with the Fermi level between about -1.6 and 4.7 eV on HSE06's scale below. No charge past ±4 was tried, nor past ±2 in a cell that differs from the clean one only by an O atom or an added H. r²SCAN relaxed the likeliest forms, and any that were built by rule, with the charge +1, 0 or −1 when bare and +4, +3, +2, +1, 0, −1 or −2 with the passivant. HSE06 relaxed the lowest of them, and further starts. Each charge's lowest state was then solved again with a free spin and a search for lower electronic states. A charge counts only if it stays at the defect, and its periodic images are removed by this study's own solution of Komsa and Pasquarello's model for layered dielectrics. The single points are only of the charges that HSE06 holds. So small a cell can't show a shallow level. A layer's band edges are calculated apart, in the same functional on a k-mesh, and lined up by the potential at its inner atoms. They are the bulk material's, and lack a thin layer's confinement, though a monolayer's are those of the lone sheet. A crystal's have r²SCAN's shift from spin–orbit coupling, which nothing else has, and a glass's lie in the tails of its bands. No energy has vibrations or temperature.", "known_errors": "Against 10 measured activation energies of H₂'s reaction with dangling bonds and of the H's loss, with zero-point terms, HSE06 was 0.35 eV off on average (16% of their size). That missed our marks, but beat predicting no change between like cases. The others' mean misses were: HISS 0.36 eV (17%), r²SCAN 0.39 eV (18%). At the Si and Ge of a channel, its barriers counted from H₂ in the gas were on average 0.33 eV too low (21%), and its energies to free an H atom 0.48 eV too high (18%). Some of the measured barriers count from H₂ dissolved in the oxide, which could move that first error by 0.1 eV (6%) either way. Those are all in Si, SiGe, SiC or SiO₂, and no other material's, passivant's or step's energy was checked. r²SCAN's anharmonic X–H stretches were on average 2.6% from 12 measured ones, some of them on free surfaces. That failed our check, as it did no better between like cases than predicting no change. Against 10 measured levels of dangling bonds at Si and SiC under SiO₂, HSE06 was 0.58 eV off on average (28% of the gap). That failed our check, as it did no better between like cases than predicting no change. On Si its +1/0 levels were on average 0.31 eV too low (28%), and its 0/−1 levels 0.13 eV too high (12%). On SiC those of a C adatom over a second-layer C, which may not be the measured centre, were 2.01 eV too high (62%). On the hollow site, which was tried afterwards, its +1/0 level was 0.43 eV too low (13%), and its 0/−1 level 0.92 eV too high (28%). Against 46 measured levels of main-group defects in bulk crystals, placed in the middle of such stacks' channels, HSE06 gave a value for 43, and was 0.13 eV off on average (7% of the gap). That missed our marks, but beat predicting no change between like cases. Against 24 measured levels of transition metals placed likewise, HSE06 was 0.18 eV off on average (13% of the gap). That passed our check. Against 9 measured levels in insulators, which are less surely assigned, HSE06 gave a value for 7, and was 0.54 eV off on average (8% of the insulator's calculated gap), mostly too low. That missed our marks, but beat predicting no change between like cases. Against 36 measured valence offsets at insulators, HSE06 was 0.73 eV off on average (36% of their size), mostly too low. That missed our marks, but beat predicting no change between like cases. HSE06's isotropic hyperfine couplings were a median of 22% from 9 measured ones. That missed our marks, but beat predicting no change between like cases. This stack's HSE06 barrier for holes from 4H-SiC into amorphous SiO₂, at its (0001) face, is 0.64 eV (23%) under the median of 4 laboratories' measurements, which span 1.1 eV. This stack's HSE06 barrier for electrons from the valence edge of 4H-SiC into amorphous SiO₂, at its (0001) face, is 0.72 eV (12%) under one laboratory's measurement. A 4×4 k-mesh moved r²SCAN's formation energies of seven defects by up to 0.03 eV (about 1%) in a stack on Si that is 12 Å wide, and a Si vacancy's by 0.18 eV (about 5%) in one of 11 Å. The search for forms had one round unless the method says two, and it can miss a lower one, above all in a glass. After one round, a harder search put some charge over 0.1 eV lower in r²SCAN in 18 of 70 random defects, by 0.55 eV on average (19% of those formation energies) and up to 1.3. After two, a third round did so in 8 of 50 others, by 0.47 eV on average (23% of those formation energies) and up to 1.0. A state with fewer than two unpaired electrons had our DFT code's light search for lower electronic states, and its standard one lowered none of 180 such states. In 139 defects, VASP's r²SCAN levels on the same structures differed by 0.02 eV on average (0.8% of the first layer's HSE06 gap). In 73 cases drawn at random, a wider search from another seed found a passivated form over 0.1 eV lower in r²SCAN for 21, by up to 3.44 eV (74% of its binding energy). In 69 cases, VASP's r²SCAN binding energy on the same structures differed by 0.03 eV on average (0.5%).", "notes": ["Where a charge has rebonded, that goes into its binding and reaction energies too.", "At a level outside the gap of 4H-SiC, one of the two charges would in time give its carrier to those bands. It stays at the defect here, since this thin cell's gap is wider or its own atoms hold it.", "Bare: The defect may have further levels in its own layer's wider gap, since a charge whose orbital lies in the bands of 4H-SiC can't be kept on it here.", "With the passivant: In HSE06's charge +2 every held start rebonded, so that the defect left the site at which it was made, or spread into the glass. A level to a charge that stayed includes that rearrangement, which needn't be undone when the carrier returns.", "With the passivant: The defect may have further levels in its own layer's wider gap, since a charge whose orbital lies in the bands of 4H-SiC can't be kept on it here."], "conventions": "Edges, levels and orbitals count from each functional's own valence edge of 4H-SiC, where that layer comes nearest to the bare defect. A built-in field makes that edge vary with depth, which moves any energy that changes the charge. A binding energy is what it takes to remove the passivant, and a reaction energy is negative where passivation gives energy off. A solid element has its r²SCAN structure, a dense k-mesh, and no spin unless it's Cr, Mn, Fe, Co or Ni. An energy at an edge or at mid-gap has the Fermi level there in 4H-SiC, and each defect in its lowest held charge. Atoms keep their numbers in the clean stack, added ones follow those, and z runs across the layers. Each near atom is at its periodic image nearest the defect, so a bond may cross the cell's edge. An IAO charge is an atom's charge in our DFT code's intrinsic atomic orbitals.", "band_edges_eV": {"HSE06": {"4H-SiC": {"valence": 0.0, "conduction": 3.13}, "amorphous SiO₂": {"valence": -2.2, "conduction": 5.27}}, "HISS": {"4H-SiC": {"valence": 0.0, "conduction": 3.67}, "amorphous SiO₂": {"valence": -2.58, "conduction": 5.97}}, "TASK": {"4H-SiC": {"valence": 0.0, "conduction": 2.96}, "amorphous SiO₂": {"valence": -2.04, "conduction": 6.45}}, "r²SCAN": {"4H-SiC": {"valence": 0.0, "conduction": 2.6}, "amorphous SiO₂": {"valence": -1.78, "conduction": 4.58}}, "G₀W₀ from HSE06, in the bulk crystal, on HSE06's scale, with no like correction to the defect's levels": {"known_error": "G₀W₀'s edges aren't shown to be better than the hybrids'. It has no vertex terms or vibrations, its gap of Si is 1.41 eV, or 26% over the 1.12 measured at room temperature, and a start from r²SCAN made seven crystals' gaps 6 to 15% narrower.", "4H-SiC": {"valence": -0.68, "conduction": 3.01}}}, "reaction_energy_at_mid-gap_eV": {"exchanging atoms with α-rhombohedral B and graphite": {"HSE06": -1.08, "HISS": -1.05, "r²SCAN": -1.23}}, "effect on the gap of 4H-SiC": {"bare, it has a deep level in the gap; with the passivant, it has a deep level in the gap, with a charge that has rebonded": ["HSE06", "HISS"], "bare, it has a deep level in the gap; with the passivant, it is neutral across the gap": ["TASK", "r²SCAN"]}, "lowest_held_charges_as_the_Fermi_level_rises_through_that_gap": {"bare": {"HSE06": ["+1", "0"], "HISS": ["+1", "0"], "TASK": ["+1", "0", "−1"], "r²SCAN": ["+1", "0"]}, "passivated": {"HSE06": ["+2", "0"], "HISS": ["+2", "0"], "TASK": ["0"], "r²SCAN": ["0"]}}, "charge_transition_levels_eV": {"bare": {"+1/0": {"HSE06": 2.48, "HISS": 2.84, "TASK": 2.08, "r²SCAN": 2.0}, "0/−1": {"HSE06": 3.26, "HISS": 3.79, "TASK": 2.9, "r²SCAN": 2.85}}, "passivated": {"+2/+1, which are never the lowest together in HSE06": {"HSE06": 0.23, "HISS": 0.51, "TASK": -0.58, "r²SCAN": -0.33}, "+2/0": {"HSE06": 0.16, "HISS": 0.43, "TASK": -0.46, "r²SCAN": -0.29}, "+1/0, which are never the lowest together in HSE06": {"HSE06": 0.08, "HISS": 0.35, "TASK": -0.34, "r²SCAN": -0.25}, "0/−1": {"HSE06": 3.92, "HISS": 4.35, "TASK": 3.58, "r²SCAN": 3.4}}}, "agreement_of_the_functionals": {"all_give_the_reaction_with_the_elements_one_sign": true}, "bare_at_mid-gap_in_HSE06": [{"charge": "+1", "net_spin_moment_mu_B": 0, "atoms": [{"atom": "C181", "bonds_angstrom": {"C160": 1.674, "Si178": 1.901, "Si176": 1.901, "Si175": 1.908}, "bond_angles_degrees": [62.8, 62.9, 63.1, 100.5, 101.0, 101.2], "iao_charge": -0.64, "iao_charge_in_the_clean_stack": -0.78}], "new_bonds_angstrom": {"C160–C181": 1.67}, "largest_move_of_a_host_atom_angstrom": {"within 5 Å": 0.48, "beyond": 0.04}, "included_correction_for_periodic_images_eV": 0.09}], "passivated_in_HSE06": [{"charge": "+2", "net_spin_moment_mu_B": 0, "atoms": [{"atom": "B283", "bonds_angstrom": {"O230": 1.427, "Si175": 2.093, "Si176": 2.094}, "bond_angles_degrees": [88.5, 112.6, 117.8], "iao_charge": 0.0}], "new_bonds_angstrom": {"Si175–B283": 2.09, "Si176–B283": 2.09, "O230–B283": 1.43}, "largest_move_of_a_host_atom_angstrom": {"within 5 Å": 0.43, "beyond": 0.12}, "localised_orbitals": [{"eV": 1.19, "spin": "both", "filling": 0.0, "share_on_the_near_atoms": 0.71, "largest_shares": {"B283": 0.29, "Si178": 0.18}}, {"eV": 2.14, "spin": "both", "filling": 0.0, "share_on_the_near_atoms": 0.63, "largest_shares": {"Si178": 0.23, "B283": 0.21, "C160": 0.04, "Si170": 0.04}}], "included_correction_for_periodic_images_eV": 0.43}, {"charge": "+1", "net_spin_moment_mu_B": 1, "atoms": [{"atom": "B283", "bonds_angstrom": {"C160": 1.669, "Si176": 1.945, "Si175": 1.956, "Si178": 2.093}, "bond_angles_degrees": [60.4, 63.9, 64.1, 98.0, 98.3, 106.1], "iao_charge": -0.47}, {"atom": "Si178", "bonds_angstrom": {"C153": 1.837, "C152": 1.837, "C160": 1.928, "B283": 2.093}, "bond_angles_degrees": [48.8, 110.1, 111.6, 114.0, 122.4, 123.6], "iao_charge": 1.06, "iao_charge_in_the_clean_stack": 1.0}], "new_bonds_angstrom": {"C160–B283": 1.67, "Si175–B283": 1.96, "Si176–B283": 1.95, "Si178–B283": 2.09}, "largest_move_of_a_host_atom_angstrom": {"within 5 Å": 0.27, "beyond": 0.04}, "hirshfeld_spins": {"Si178": 0.26, "B283": 0.2, "C160": 0.16, "Si175": 0.06}, "hyperfine_couplings_MHz": [{"atom": "Si178", "isotope": "Si-29", "isotropic": -66.5, "principal_values": [-144.4, -29.0, -26.1]}, {"atom": "C160", "isotope": "C-13", "isotropic": 8.7, "principal_values": [-11.6, -10.5, 48.4]}, {"atom": "Si175", "isotope": "Si-29", "isotropic": -22.9, "principal_values": [-39.3, -14.9, -14.6]}, {"atom": "B283", "isotope": "B-11", "isotropic": -19.4, "principal_values": [-37.2, -35.9, 14.9]}], "localised_orbitals": [{"eV": 0.39, "spin": "down", "filling": 0.0, "share_on_the_near_atoms": 0.82, "largest_shares": {"Si178": 0.23, "B283": 0.22, "C160": 0.16, "Si175": 0.05}}], "included_correction_for_periodic_images_eV": 0.08}, {"charge": "0", "net_spin_moment_mu_B": 0, "atoms": [{"atom": "B283", "bonds_angstrom": {"C160": 1.821, "Si178": 1.969, "Si176": 1.974, "Si175": 1.976}, "bond_angles_degrees": [59.7, 59.7, 59.8, 96.5, 97.0, 97.2], "iao_charge": -0.57}], "new_bonds_angstrom": {"C160–B283": 1.82, "Si175–B283": 1.98, "Si176–B283": 1.97, "Si178–B283": 1.97}, "largest_move_of_a_host_atom_angstrom": {"within 5 Å": 0.23, "beyond": 0.04}, "localised_orbitals": [{"eV": -0.21, "spin": "both", "filling": 1.0, "share_on_the_near_atoms": 0.75, "largest_shares": {"B283": 0.2, "C160": 0.17, "Si176": 0.14, "Si175": 0.11}}, {"eV": -0.18, "spin": "both", "filling": 1.0, "share_on_the_near_atoms": 0.78, "largest_shares": {"B283": 0.21, "C160": 0.17, "Si178": 0.16, "Si175": 0.07}}], "included_correction_for_periodic_images_eV": 0.0, "near_atoms_angstrom": {"B283": [0.0, 0.0, 0.0], "C160": [0.02, -0.05, -1.82], "Si178": [1.65, 0.45, -0.98], "Si176": [-1.2, 1.17, -1.04], "Si175": [-0.4, -1.68, -0.96], "O230": [-3.23, -0.77, 0.71], "C153": [2.12, 2.17, -1.59], "C152": [2.99, -0.78, -1.48], "C158": [-2.94, 0.7, -1.62], "C163": [-0.83, 2.92, -1.61], "C157": [-2.13, -2.24, -1.51], "C159": [0.88, -2.98, -1.47], "Si145": [0.02, -0.03, -3.59], "Si170": [-3.37, -0.98, -0.91], "O244": [-0.01, -0.61, 3.62], "Si179": [0.88, 3.42, -1.03], "O277": [0.82, 3.55, 0.6]}}, {"charge": "−1", "net_spin_moment_mu_B": 1, "atoms": [{"atom": "B283", "bonds_angstrom": {"Si178": 2.096, "Si175": 2.111, "Si176": 2.118}, "bond_angles_degrees": [79.6, 80.0, 80.3], "iao_charge": -0.68}], "new_bonds_angstrom": {"Si175–B283": 2.11, "Si176–B283": 2.12, "Si178–B283": 2.1}, "largest_move_of_a_host_atom_angstrom": {"within 5 Å": 0.1, "beyond": 0.05}, "hirshfeld_spins": {"B283": 0.68}, "hyperfine_couplings_MHz": [{"atom": "B283", "isotope": "B-11", "isotropic": 401.1, "principal_values": [366.0, 366.2, 471.1]}, {"atom": "Si145", "isotope": "Si-29", "isotropic": -103.0, "principal_values": [-114.1, -97.5, -97.4]}, {"atom": "C160", "isotope": "C-13", "isotropic": 73.9, "principal_values": [67.8, 67.8, 86.0]}, {"atom": "Si175", "isotope": "Si-29", "isotropic": -14.7, "principal_values": [-23.3, -10.7, -10.1]}], "localised_orbitals": [{"eV": 0.48, "spin": "up", "filling": 1.0, "share_on_the_near_atoms": 0.83, "largest_shares": {"B283": 0.29, "Si178": 0.18, "Si175": 0.11, "C160": 0.1}}, {"eV": 0.6, "spin": "down", "filling": 1.0, "share_on_the_near_atoms": 0.83, "largest_shares": {"B283": 0.28, "Si176": 0.2, "Si175": 0.1, "C160": 0.09}}, {"eV": 0.64, "spin": "down", "filling": 1.0, "share_on_the_near_atoms": 0.84, "largest_shares": {"B283": 0.28, "Si178": 0.19, "Si175": 0.12, "C160": 0.1}}, {"eV": 2.88, "spin": "up", "filling": 1.0, "share_on_the_near_atoms": 0.89, "largest_shares": {"B283": 0.59, "C160": 0.1}}], "included_correction_for_periodic_images_eV": 0.12}], "higher_forms_with_the_passivant": {"charge +2": {"r²SCAN": [{"eV_higher": 0.52, "net_spin_moment_mu_B": 0, "new_bonds_angstrom": {"C160–B283": 1.7, "Si176–B283": 1.92, "Si178–B283": 1.93}}]}}, "charges_tried_and_not_held_with_the_passivant": {"HSE06": {"−2": "an electron lay in the stack's own empty states, wholly or in part"}, "r²SCAN": {"+4": "a hole lay in the stack's own filled states, wholly or in part", "+3": "a hole lay in the stack's own filled states, wholly or in part", "−2": "an electron lay in the stack's own empty states, wholly or in part"}}, "run_times": ["r²SCAN relaxation in our DFT code, 8 runs (281 to 282 atoms): 48 to 208 s each on 16 vCPUs (AMD EPYC).", "search of the defect's forms with the learned potential PET-MAD, 2 runs (281 atoms): 430 to 1,468 s each on 16 vCPUs (AMD EPYC).", "r²SCAN single point with a search for lower states in our DFT code, 4 runs (281 to 282 atoms): 86 to 115 s each on 16 vCPUs (AMD EPYC).", "r²SCAN rough single points on the proposed forms in our DFT code, 3 runs (281 atoms): 29 to 100 s each on 16 vCPUs (AMD EPYC, AMD EPYC 9755).", "HSE06 relaxation in our DFT code, 4 runs (281 to 282 atoms): 171 to 343 s each on 16 vCPUs (AMD EPYC).", "HSE06 single point with a search for lower states in our DFT code, 4 runs (281 to 282 atoms): 28 to 35 s each on one H200.", "HISS single point with a search for lower states in our DFT code, 3 runs (281 to 282 atoms): 53 to 64 s each on one H200.", "HISS single point with a search for lower states in our DFT code, 5 runs (281 atoms): 48 to 56 s each on one H100.", "TASK single point with a search for lower states in our DFT code, 4 runs (281 to 282 atoms): 84 to 130 s each on 16 vCPUs (AMD EPYC).", "r²SCAN relaxation in our DFT code, 18 runs (281 atoms): 11 to 34 s each on one H100.", "r²SCAN single point with a search for lower states in our DFT code, 4 runs (281 atoms): 13 to 16 s each on one H100.", "HSE06 relaxation in our DFT code, 5 runs (281 atoms): 14 to 27 s each on one H100.", "HSE06 single point with a search for lower states in our DFT code, 4 runs (281 atoms): 32 to 49 s each on one H100.", "TASK single point with a search for lower states in our DFT code, 4 runs (281 atoms): 11 to 15 s each on one H100."]}